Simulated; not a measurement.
{"material": "amorphous Si₆₉Al₁₇Ca₁₄ oxide", "nominal_atomic_percent": {"Al": 6.13, "Ca": 5.05, "O": 63.96, "Si": 24.86}, "how_its_cells_were_made": "The learned potential PET-MAD-S 1.6 cooled 6 melts of about 99 atoms (starting temperature 3800 to 4500 K) at 84 to 99 K/ps, with its pressure corrected to DFT's, to 45% of their starting temperature, and then to 300 K in a few ps. VASP, in r²SCAN+rVV10 without spin, then relaxed each glass's atoms and volume at 0 K. Springs kept the hot anions from pairing. So fast a quench leaves more disorder than a real glass has, and the composition may really crystallise or unmix.", "cell": "Number 1 of 6. One cell's values scatter about the glass's.", "atoms_in_the_cell": {"Al": 6, "Ca": 5, "O": 64, "Si": 25}, "structure": {"method": "A learned potential's quench, last relaxed in r²SCAN+rVV10 by our DFT code.", "cubic_cell_side_angstrom": 11.32, "positions_angstrom": {"Al": [[11.02, 2.53, 0.28], [3.58, 4.93, 10.28], [3.97, 3.39, 8.15], [10.03, 6.76, 0.73], [8.93, 7.04, 4.47], [2.7, 10.65, 0.16]], "Ca": [[8.04, 3.86, 2.26], [8.08, 8.24, 9.98], [5.95, 10.39, 0.29], [8.37, 0.84, 2.03], [0.37, 8.24, 3.32]], "O": [[6.01, 0.44, 9.57], [5.56, 7.13, 4.18], [8.43, 1.65, 9.54], [4.39, 9.13, 3.04], [5.08, 0.21, 3.71], [0.84, 2.72, 7.65], [9.23, 8.32, 3.34], [0.8, 7.36, 9.71], [6.7, 0.81, 5.66], [6.51, 6.45, 9.21], [8.55, 7.44, 6.14], [6.54, 9.57, 6.3], [7.87, 5.8, 3.87], [0.22, 7.67, 0.94], [2.49, 10.8, 3.67], [8.02, 10.44, 10.41], [1.39, 5.86, 2.62], [5.78, 4.77, 5.23], [4.12, 8.92, 5.65], [4.7, 2.44, 4.85], [10.61, 9.02, 6.87], [5.88, 4.86, 2.63], [10.17, 5.55, 2.0], [4.53, 10.58, 7.69], [3.7, 4.12, 6.64], [8.71, 7.93, 0.86], [0.73, 2.32, 10.22], [4.14, 1.73, 8.22], [8.93, 10.63, 5.54], [0.61, 1.37, 3.44], [2.86, 7.3, 4.1], [10.26, 0.92, 0.49], [7.62, 4.07, 9.77], [6.12, 5.42, 0.21], [1.66, 1.03, 5.77], [2.33, 8.97, 11.19], [3.96, 6.32, 2.0], [4.96, 8.0, 7.9], [10.48, 6.59, 7.78], [10.17, 10.06, 1.81], [3.4, 4.66, 4.05], [7.92, 11.11, 7.83], [5.03, 4.26, 9.34], [0.19, 4.77, 9.27], [0.12, 4.04, 3.85], [10.92, 0.28, 7.14], [7.51, 10.05, 1.99], [3.85, 4.28, 0.55], [3.94, 10.98, 1.38], [0.61, 3.62, 1.31], [10.64, 2.26, 5.53], [0.17, 10.4, 4.8], [2.58, 3.95, 9.2], [9.59, 3.46, 11.26], [7.36, 2.35, 0.58], [9.59, 2.44, 2.99], [9.77, 6.47, 10.33], [10.7, 7.02, 5.04], [3.54, 11.24, 10.09], [3.93, 6.59, 9.96], [6.92, 2.09, 3.33], [11.1, 9.69, 10.69], [1.23, 11.16, 0.95], [5.79, 8.59, 10.37]], "Si": [[0.36, 1.62, 6.6], [8.24, 2.83, 10.64], [4.35, 3.97, 5.2], [0.22, 4.72, 2.38], [11.02, 10.83, 0.59], [1.02, 3.39, 9.11], [1.29, 0.26, 4.39], [2.9, 5.94, 3.19], [8.79, 9.12, 1.99], [4.51, 0.35, 8.9], [4.28, 8.12, 4.28], [5.91, 1.45, 4.36], [7.49, 10.89, 6.29], [5.16, 7.48, 9.42], [10.86, 2.52, 3.94], [6.27, 5.69, 4.02], [5.06, 9.28, 6.92], [10.98, 6.28, 9.27], [10.44, 10.43, 6.11], [7.65, 0.25, 9.35], [10.12, 7.5, 6.51], [4.93, 5.18, 1.33], [0.85, 8.43, 10.94], [3.96, 10.69, 2.96], [6.37, 5.01, 9.94]]}}, "density": {"method": "The volume that VASP's r²SCAN+rVV10 gave after the learned potential's quench.", "known_error": "It was 4% from the measured density (root mean square) in 45 oxide glasses and dense films.", "g_per_cm3": 2.39}, "thermal_conductivity": {"method": "Calculated by the harmonic theory of Allen and Feldman, in r²SCAN+rVV10 without spin, by our plane-wave PAW DFT code. That relaxed the cell's atoms again at its volume, to 0.003 eV/Å, and found its force constants by perturbation theory, at 500 eV and Γ. They were interpolated to 4×4×4 wavevectors, with the long-ranged forces of the Born charges. A mode's diffusivity sums its couplings to the others by the heat flux, and we gave that sum's delta function a Gaussian's standard deviation of 1.4 meV, which is four spacings of the lower half of the modes. The modes have Bose–Einstein statistics, and the structure is frozen at every temperature. Anharmonicity, the long free paths of sound waves, any electrons' heat and a film's interfaces are left out.", "known_error": "It usually reads low, and it failed its check on films. For about 55 bulk oxide glasses at room temperature, it gave a median 0.8 of the measured value, and 0.65 to 1.1 for eight in ten. About a quarter of those were measured as diffusivities, which we multiplied by our own heat capacities. For 19 oxide and nitride films the median was 0.8 too, but that range was 0.5 to 1.6, and it predicted the changes between one laboratory's films no better than assuming none. In–Zn and In–Ga–Zn oxides read 0.45 to 0.75, and no oxide of Hf or Zr could be checked. Other temperatures are nearly unchecked, and the cold values can be much lower still, as Si₃N₄'s was at 100 K.", "at_300_k_w_per_m_k": 0.931, "along_x_y_and_z_at_300_k_w_per_m_k": [0.772, 1.05, 0.974], "by_temperature_w_per_m_k": {"100 K": 0.488, "150 K": 0.663, "200 K": 0.783, "250 K": 0.868, "300 K": 0.931, "400 K": 1.02, "500 K": 1.07, "600 K": 1.1}}, "dielectric_response": {"method": "Perturbation theory in r²SCAN+rVV10 by our DFT code, on a shifted 2×2×2 mesh, with the ions' part from the harmonic modes at Γ. One soft mode can dominate that part in a cell.", "known_error": "These weren't themselves checked against measurements. In 356 oxide cells both constants were a median 2% above those of a method in VASP, whose static constant erred by about 25% against measured oxides. That one was 1.6 to 1.8 times too high for five of nine films with much La or Zr, and only 0.4 to 0.6 of the four highest measured constants, those of Nb₂O₅, SrTa₂O₆, LaLuO₃ and a bismuth borate.", "electronic_dielectric_constant": 2.29, "static_dielectric_constant": 5.17, "mean_born_charges_e": {"Al": 2.6, "Ca": 2.29, "O": -1.65, "Si": 3.13}}, "run_times": ["r²SCAN+rVV10 relaxation, perturbation theory with a field and Allen–Feldman sums in our DFT code (100 atoms): 414 s on 16 vCPUs (AMD EPYC)."]}